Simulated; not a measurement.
{"formula": "Sr3Pd4Sn4", "space_group": "C2/m", "property": "Mössbauer parameters", "of": {"nucleus": "119Sn"}, "method": {"name": "r²SCAN", "program": "dft", "known_error": "In our tests its isomer shifts missed 27 measured ones by 0.12 mm/s on average, and its splittings were typically a quarter off, and too large for tin(II)."}, "notes": ["The parameters are for atoms at rest. Velocities are for the γ ray of 23.87 keV. The splitting has the sign of eQVzz, for the excited level's tabulated quadrupole moment Q of −132 mb (Stone, IAEA, INDC(NDS)-0833, 2021). A site's number counts its element's sites in the structure's order.", "The isomer shift is against CaSnO₃ or SnO₂, from the density at the nucleus by a straight line that is fitted to the measured shifts of 27 sites. How well it ranks similar crystals hasn't been tested.", "Spin–orbit coupling is left out, which can move the gradients at and beside Sn. In our tests it moved some heavy elements' by next to nothing, and Bi's in Bi₂Se₃ by over half."], "structure": {"cell": {"a": 26.653, "b": 4.665, "c": 4.643, "beta": 98.9}, "sites": [["Sr", "2a", 0, 0, 0], ["Sr", "4i", 0.1492, 0, 0.6408], ["Pd", "4i", 0.2482, 0, 0.2819], ["Pd", "4i", 0.3987, 0, 0.9101], ["Sn", "4i", 0.2985, 0, 0.8238], ["Sn", "4i", 0.4468, 0, 0.4533]], "relaxed_in": "r²SCAN", "starting_structure": "a calculated one from the Alexandria database"}, "values": {"sites": {"Sn1": {"isomer_shift_mm_per_s": 1.82, "quadrupole_splitting_mm_per_s": -0.35, "Vzz_1e21_V_per_m2": 4.05, "asymmetry": 0.44, "Vzz_axis": "towards a neighbouring Pd"}, "Sn2": {"isomer_shift_mm_per_s": 1.93, "quadrupole_splitting_mm_per_s": 0.56, "Vzz_1e21_V_per_m2": -6.69, "asymmetry": 0.18, "Vzz_axis": "along c"}}, "mean_isomer_shift_mm_per_s": 1.87}, "ground_state": {"method": "r²SCAN", "program": "dft", "energy_above_hull_meV_per_atom": 26, "magnetic_order": "none"}, "notes_on_the_results": {"notes": ["At Sn1, a coarser mesh of k-points changes the quadrupole splitting by 0.03 mm/s.", "At Sn2, a coarser mesh of k-points changes the quadrupole splitting by 0.07 mm/s.", "By Löwdin's projections, Sn1's valence shell holds 1.37 s and 2.83 p electrons, of which the p orbital along the axis of Vzz holds 0.92 electrons, and the two across it 0.96 each on average; Sn2's valence shell holds 1.34 s and 2.95 p electrons, of which the p orbital along the axis of Vzz holds 1.00 electrons, and the two across it 0.97 each on average. These counts move charge from anions to cations, so they compare only between sites with like neighbours, and to about 0.03 electron. In our tests an imbalance of under 0.2 electron followed the gradient poorly. In a few test crystals an s electron was worth about +3.6 mm/s of shift, and a p electron −0.4."]}, "run_times": {"this_property": ["r²SCAN single point with electric field gradients, 2 runs (11 atoms): 15 s (675 k-points) and 23 s (324 k-points) on 16 vCPUs.", "r²SCAN single point (11 atoms, 324 k-points): 22 s on 16 vCPUs (AMD EPYC).", "Together these used 16 vCPU-minutes."]}}